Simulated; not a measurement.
{"formula": "Zr5ZnGe3", "space_group": "P6_3/mcm", "property": "optical response and colour of a metal", "method": {"name": "r²SCAN", "program": "dft", "known_error": "In our tests on 21 metals, its reflectance near 633 nm missed the measured one by 4 percentage points in the median, but by 19 to 28 in copper, TiN and AuAl₂, and in an earlier test by 38 in VN."}, "notes": ["The spectrum is that of independent particles, without local fields or spin–orbit coupling. The free electrons' damping isn't calculated, but taken as 0.1 eV. The transitions between bands are smeared by 0.1 eV, and their lifetimes, which would smooth peaks and dips, are left out.", "A reflectance is a flat surface's at normal incidence, and the colour is that of its mirror reflection in daylight. They and ε are means over polarisations. The film is free-standing and has that mean ε, and the sunlight is AM1.5G. The sphere is far smaller than the wavelength, and a value for a range is a mean over photon energy.", "The lowest plasmon is taken as the first energy at which ε₁ rises through zero with an ε₂ under 2, or under 5 if that zero is sharp. The strongest peak of energy loss can lie far higher. Over 8 eV ε₁ often grazes zero, so the plasmon can be many eV wide, and another zero could have counted. Its energy hasn't been tested against measurement."], "structure": {"cell": {"a": 8.291, "c": 5.7}, "sites": [["Zr", "4d", "1/3", "2/3", 0], ["Zr", "6g", 0.276, 0, 0.25], ["Zn", "2b", 0, 0, 0], ["Ge", "6g", 0.6197, 0, 0.25]], "relaxed_in": "r²SCAN", "starting_structure": "a guess, made by putting other elements into another crystal's structure, and relaxing or resizing it with learned potentials"}, "values": {"unscreened_plasma_energy_of_free_electrons_eV": 3.1, "least_unscreened_plasma_energy_over_polarisations_eV": 2.17, "polarisation_of_plasmon_and_onset": "along c", "lowest_plasmon_eV": 17.26, "interband_onset_eV": null, "reflectance_percent": {"450 nm": 45, "550 nm": 50, "633 nm": 49, "650 nm": 49}, "permittivity_at_633_nm": {"ε1": 6.0, "ε2": 18}, "interband_ε2": {"0.5 eV": 58, "0.75 eV": 25, "1 eV": 19, "1.25 eV": 21, "1.5 eV": 20, "2 eV": 17, "3 eV": 14, "5 eV": 12}, "colour_CIELAB": {"L*": 76, "a*": -2, "b*": 4, "C*": 4}, "sunlight_absorbed_by_an_opaque_piece_percent": 48, "daylight_through_a_10_nm_film_percent": 25, "width_of_hyperbolic_range_eV": 0.0, "absorption_of_a_small_sphere_in_water_um2_per_um3": {"400 to 700 nm": 14, "700 to 1350 nm": 5.7}, "mean_interband_ε2_from_800_to_2500_nm": 25}, "ground_state": {"method": "r²SCAN", "program": "dft", "energy_above_hull_meV_per_atom": 44, "magnetic_order": "none"}, "notes_on_the_results": {"notes": ["The free electrons' plasma energy is 3.10 eV (2.2 across c and 4.4 along c). The plasmon is given for light polarised along c, where the crystal conducts best. That polarisation's ε₁ first rises through zero at 2.51 eV, but with an ε₂ of 11 that is too damped to count as a plasmon. The lowest zero that is sharp, or has little loss, is the plasmon at 17.26 eV.", "For light polarised along c, the ε₂ of the transitions between bands is already over 1 at 0.3 eV, the lowest energy that is looked at, so no onset is given. A clear window, in which it stays under 1 just above the plasmon, is looked for only where the plasmon lies under 5 eV.", "At 633 nm, by axis, ε is 11 + 18i across c and −3.4 + 18i along c. Depending on the polarisation, it reflects 46% across c and 56% along c, a contrast of 9 points by the unrounded values.", "The absorption of a small sphere of it in water has no strong, clear peak between 0.5 and 5 eV, but rises to 37 μm² per μm³ by 5 eV. The sphere's plasmon needs ε₁ near −3.5 and a small ε₂.", "From 0.76 eV to 2.50 eV, ε₁ is negative for one polarisation and positive for another, and that is the widest of several such stretches. But to count as hyperbolic it has to be larger in size than ε₂ in both, and no such range is 0.05 eV wide. Within that stretch it comes nearest at 1.11 eV, where ε is 11 + 21i across c and −11 + 20i along c."]}, "run_times": {"this_property": ["r²SCAN single point with independent-particle optics (18 atoms, 216 k-points, 265 bands, k·p interpolation between the k-points): 5.2 min on 4 vCPUs (Intel Xeon)."]}}